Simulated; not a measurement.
{"material": "amorphous Hf₀.₉Mg₀.₁O₁.₉ on Ge", "family": "amorphous insulators on silicon, germanium and other cubic channels", "design": {"channel": "Ge", "host": "Hf", "guest": "Mg", "share": 0.1, "nitrogen": 0}, "what": "one periodic stack of amorphous Hf₀.₉Mg₀.₁O₁.₉ and Ge(001), with two interfaces", "formula": "Hf38Mg4Ge88O96", "method": "A stack is periodic, with two abrupt interfaces on Ge(001), and has no native oxide, interlayer, hydrogen or fixed charge. The insulator has just enough extra anions to take the electrons of the faces' cut bonds. The insulator was melted and quenched between the faces by the learned potential PET-MAD, with every mass set to 25 u, under restraints that keep the channel whole, its back bonds free of anions, the anions apart and the film unpolarised. Then r²SCAN relaxed it for up to about eight steps at one k-point, with the channel's inner planes held, and lined up the two sides by the potentials at their atoms. The insulator's edges are medians over 6 cells of the glass alone, which PET-MAD quenched and r²SCAN relaxed. They are from PBE0 with 1/ε∞ of exact exchange, in one snapshot of PET-MAD's zero-point and 300 K vibrations. The channel's edges are HSE06's at r²SCAN's lattice, with the valence edge raised as spin–orbit coupling raises r²SCAN's. The code is our DFT code, but for the channel's lattice and spin–orbit shift and the glass's ε∞, which are VASP's.", "check_against_measurements": {"summary": "This method failed its check, against internal photoemission from one group on 12 channels and photoemission from seven groups on silicon. Between channels, a change in the insulator's conduction edge over the channel's valence edge was 0.68 eV off (root mean square), where 0.5 was allowed and predicting no change gives 0.70. A change of insulator was 0.69 eV off for electrons, against 0.64, and 0.87 for holes, against 0.92. Without silica, both were about twice as far off as predicting no change. Against internal photoemission, the conduction edges of insulators other than silica lay 0.5 eV too low on silicon, on average, and 0.5 eV too high on germanium. Barriers for holes were 0.7 eV too high on average, and Al₂O₃'s and HfO₂'s on silicon 0.9 to 2.3 eV too high. Nine of the alloy channels weren't compared, SiGe among them. The channel's gap, which the barrier for electrons subtracts, is unchecked, as are the density, the permittivity and the bonds.", "properties": {}}, "caveats": ["The potential feels no long-range field, and it sets where the ions near the interface end up, and so the interface's dipole. Melting eight pairs again in r²SCAN moved their mean barriers by up to 0.7 eV, and the standard errors leave that out.", "A stack has a gap if r²SCAN gives it over 0.3 eV at its one k-point. The others are averaged in, and the mean is unsound if they are the majority.", "By our own rule, a cell is partly crystallised if its cations' strongest Bragg peak is over half a perfect crystal's. Glassy ones have 0.15 to 0.4 of it, and some lie between.", "The hybrid's gaps of these glasses can miss those of real films by about 2 eV either way. Silica's is 9.9 eV against a measured 8.9 (Afanas'ev and Stesmans, 2000)."], "against_photoemission": "This very pair wasn't compared. In the check's HfO₂ on Ge, the insulator's conduction edge over the channel's valence edge is 0.52 eV above one group's measured value, and the barrier for holes is within 0.1 eV of what follows from that group's gap of the insulator. This design may miss by another amount.", "this_stack": {"electron_barrier_ev": 2.533, "hole_barrier_ev": 2.841, "r2scan_gap_at_one_k_point_ev": 0.893}, "mean_of_all_stacks": {"electron_barrier_ev": 2.635, "hole_barrier_ev": 2.74, "percent_with_a_gap": 90.0}, "partly_crystallised": false, "strongest_bragg_peak_of_the_cations": 0.273, "mean_atom_of_the_channel_faces": {"bonds_to_insulator_anions": 2.0, "bonds_to_insulator_cations": 0.0, "bonds_along_the_face": 0.0, "share_with_under_four_bonds": 0.062}, "largest_force_left_ev_angstrom": 0.035, "quench_ps": 13.8, "structure_from_learned_potential": {"lattice_angstrom": [[11.361, 0.0, 0.0], [0.0, 11.361, 0.0], [0.0, 0.0, 31.147]], "sites_fractional": [["Ge", 0.9705, 0.9805, 0.453], ["Ge", 0.2412, 0.3071, 0.4685], ["Ge", 0.9733, 0.4819, 0.4554], ["Ge", 0.2647, 0.7717, 0.4501], ["Ge", 0.4829, 0.9786, 0.459], ["Ge", 0.7534, 0.2878, 0.4622], ["Ge", 0.4836, 0.4905, 0.4712], ["Ge", 0.767, 0.7616, 0.461], ["Ge", 0.119, 0.3824, 0.4102], ["Ge", 0.3745, 0.1142, 0.4124], ["Ge", 0.1171, 0.8763, 0.408], ["Ge", 0.3825, 0.6149, 0.4144], ["Ge", 0.609, 0.3884, 0.4148], ["Ge", 0.8604, 0.1352, 0.4151], ["Ge", 0.625, 0.8687, 0.4148], ["Ge", 0.87, 0.6267, 0.4116], ["Ge", 0.9981, 0.2458, 0.3671], ["Ge", 0.2468, 0.9995, 0.3642], ["Ge", 0.9967, 0.7454, 0.3647], ["Ge", 0.2501, 0.5037, 0.366], ["Ge", 0.4992, 0.2508, 0.3678], ["Ge", 0.7465, 0.0004, 0.3679], ["Ge", 0.4999, 0.7463, 0.3671], ["Ge", 0.7438, 0.4997, 0.3667], ["Ge", 0.125, 0.125, 0.3192], ["Ge", 0.375, 0.375, 0.3192], ["Ge", 0.125, 0.625, 0.3192], ["Ge", 0.375, 0.875, 0.3192], ["Ge", 0.625, 0.125, 0.3192], ["Ge", 0.875, 0.375, 0.3192], ["Ge", 0.625, 0.625, 0.3192], ["Ge", 0.875, 0.875, 0.3192], ["Ge", 0.0, 0.0, 0.2736], ["Ge", 0.25, 0.25, 0.2736], ["Ge", 0.0, 0.5, 0.2736], ["Ge", 0.25, 0.75, 0.2736], ["Ge", 0.5, 0.0, 0.2736], ["Ge", 0.75, 0.25, 0.2736], ["Ge", 0.5, 0.5, 0.2736], ["Ge", 0.75, 0.75, 0.2736], ["Ge", 0.125, 0.375, 0.228], ["Ge", 0.375, 0.125, 0.228], ["Ge", 0.125, 0.875, 0.228], ["Ge", 0.375, 0.625, 0.228], ["Ge", 0.625, 0.375, 0.228], ["Ge", 0.875, 0.125, 0.228], ["Ge", 0.625, 0.875, 0.228], ["Ge", 0.875, 0.625, 0.228], ["Ge", 0.0, 0.25, 0.1824], ["Ge", 0.25, 0.0, 0.1824], ["Ge", 0.0, 0.75, 0.1824], ["Ge", 0.25, 0.5, 0.1824], ["Ge", 0.5, 0.25, 0.1824], ["Ge", 0.75, 0.0, 0.1824], ["Ge", 0.5, 0.75, 0.1824], ["Ge", 0.75, 0.5, 0.1824], ["Ge", 0.125, 0.125, 0.1368], ["Ge", 0.375, 0.375, 0.1368], ["Ge", 0.125, 0.625, 0.1368], ["Ge", 0.375, 0.875, 0.1368], ["Ge", 0.625, 0.125, 0.1368], ["Ge", 0.875, 0.375, 0.1368], ["Ge", 0.625, 0.625, 0.1368], ["Ge", 0.875, 0.875, 0.1368], ["Ge", 0.0058, 0.9994, 0.0924], ["Ge", 0.2516, 0.246, 0.0911], ["Ge", 0.0107, 0.4945, 0.091], ["Ge", 0.2516, 0.7456, 0.0904], ["Ge", 0.5077, 0.9932, 0.0909], ["Ge", 0.7541, 0.2466, 0.091], ["Ge", 0.5004, 0.5029, 0.0912], ["Ge", 0.7485, 0.7477, 0.0905], ["Ge", 0.1311, 0.3656, 0.043], ["Ge", 0.3828, 0.1211, 0.0488], ["Ge", 0.1256, 0.8721, 0.0475], ["Ge", 0.3741, 0.6198, 0.0431], ["Ge", 0.6321, 0.3809, 0.049], ["Ge", 0.8906, 0.1283, 0.0468], ["Ge", 0.6214, 0.865, 0.0413], ["Ge", 0.889, 0.6287, 0.0504], ["Ge", 0.9869, 0.2694, 0.9942], ["Ge", 0.2627, 0.9887, 0.0062], ["Ge", 0.981, 0.772, 0.0021], ["Ge", 0.2743, 0.4717, 0.9982], ["Ge", 0.491, 0.2685, 0.0071], ["Ge", 0.7785, 0.9826, 0.0086], ["Ge", 0.4698, 0.7576, 0.9917], ["Ge", 0.7795, 0.4913, 0.0089], ["Hf", 0.7687, 0.58, 0.6924], ["Hf", 0.0735, 0.1393, 0.643], ["O", 0.532, 0.1985, 0.771], ["Hf", 0.1054, 0.616, 0.9116], ["Hf", 0.9081, 0.9502, 0.5521], ["O", 0.7339, 0.575, 0.9651], ["O", 0.6409, 0.9285, 0.6436], ["O", 0.7583, 0.0819, 0.8707], ["O", 0.1211, 0.4708, 0.8667], ["Mg", 0.3935, 0.3849, 0.6941], ["O", 0.2111, 0.5278, 0.9521], ["O", 0.425, 0.8794, 0.5972], ["O", 0.7384, 0.0681, 0.965], ["O", 0.9528, 0.907, 0.8203], ["O", 0.3855, 0.4583, 0.8726], ["Hf", 0.3386, 0.8166, 0.5448], ["Hf", 0.8563, 0.3829, 0.7846], ["O", 0.7189, 0.062, 0.6999], ["Hf", 0.0749, 0.5643, 0.8048], ["Mg", 0.6496, 0.6069, 0.7956], ["Mg", 0.8633, 0.7047, 0.6002], ["O", 0.8192, 0.4993, 0.6332], ["O", 0.6367, 0.4411, 0.6792], ["O", 0.2202, 0.1697, 0.5991], ["O", 0.9381, 0.6878, 0.7717], ["O", 0.2568, 0.9872, 0.8903], ["O", 0.5762, 0.4761, 0.9122], ["O", 0.0334, 0.0264, 0.8843], ["O", 0.9239, 0.048, 0.6653], ["O", 0.0281, 0.0242, 0.5043], ["Hf", 0.5997, 0.6204, 0.5475], ["O", 0.2796, 0.1573, 0.4567], ["O", 0.9071, 0.4954, 0.8304], ["O", 0.6879, 0.2463, 0.5115], ["O", 0.3446, 0.5454, 0.6931], ["O", 0.0455, 0.3831, 0.7754], ["O", 0.1422, 0.8385, 0.718], ["Hf", 0.471, 0.3344, 0.9098], ["Hf", 0.6132, 0.3492, 0.7407], ["O", 0.869, 0.8791, 0.6093], ["Hf", 0.6215, 0.1259, 0.5498], ["O", 0.2027, 0.0046, 0.6555], ["O", 0.0331, 0.1969, 0.7049], ["O", 0.4711, 0.7192, 0.5282], ["Hf", 0.1178, 0.8692, 0.8646], ["O", 0.2533, 0.4917, 0.8034], ["O", 0.9015, 0.9234, 0.7342], ["O", 0.4491, 0.7906, 0.8566], ["Hf", 0.5877, 0.103, 0.6577], ["O", 0.1073, 0.2477, 0.8617], ["O", 0.8719, 0.3807, 0.4796], ["Hf", 0.6872, 0.389, 0.6215], ["O", 0.9918, 0.5825, 0.5902], ["O", 0.7897, 0.0809, 0.7874], ["O", 0.2821, 0.237, 0.7954], ["O", 0.513, 0.2453, 0.6933], ["Hf", 0.2523, 0.3526, 0.8445], ["O", 0.0154, 0.1129, 0.7798], ["O", 0.52, 0.042, 0.5085], ["Hf", 0.4993, 0.8479, 0.7965], ["O", 0.872, 0.3743, 0.9921], ["O", 0.8968, 0.2636, 0.8325], ["O", 0.0495, 0.5461, 0.498], ["Hf", 0.1494, 0.1192, 0.5421], ["Hf", 0.7596, 0.5217, 0.9052], ["Hf", 0.3019, 0.646, 0.6419], ["O", 0.6825, 0.707, 0.5949], ["O", 0.4192, 0.0407, 0.6785], ["O", 0.1607, 0.2747, 0.5151], ["Hf", 0.6317, 0.0936, 0.9174], ["O", 0.7216, 0.6784, 0.5057], ["Hf", 0.3795, 0.8678, 0.9085], ["O", 0.5452, 0.2205, 0.9565], ["O", 0.4252, 0.9752, 0.7564], ["O", 0.5177, 0.9707, 0.9221], ["O", 0.4687, 0.4386, 0.7498], ["O", 0.9406, 0.5217, 0.7022], ["O", 0.1917, 0.0843, 0.9707], ["O", 0.2628, 0.9849, 0.5526], ["Hf", 0.3447, 0.5855, 0.7586], ["O", 0.6864, 0.2141, 0.6166], ["O", 0.3111, 0.25, 0.8985], ["O", 0.9451, 0.5302, 0.9143], ["Hf", 0.969, 0.3659, 0.8822], ["Hf", 0.4941, 0.6077, 0.8731], ["Hf", 0.0878, 0.9486, 0.763], ["Hf", 0.1385, 0.2431, 0.7535], ["O", 0.1349, 0.5957, 0.6584], ["O", 0.875, 0.877, 0.9861], ["O", 0.7506, 0.0186, 0.5506], ["O", 0.6369, 0.7013, 0.686], ["O", 0.3748, 0.7645, 0.7548], ["O", 0.803, 0.2846, 0.7297], ["Mg", 0.0444, 0.6764, 0.7108], ["Hf", 0.8416, 0.8225, 0.7811], ["O", 0.7325, 0.5107, 0.7536], ["O", 0.7987, 0.3582, 0.9009], ["O", 0.3633, 0.8817, 0.4765], ["O", 0.5613, 0.2184, 0.8738], ["O", 0.6118, 0.4572, 0.5727], ["O", 0.6889, 0.3293, 0.8013], ["Hf", 0.3347, 0.0327, 0.6135], ["O", 0.0365, 0.7302, 0.953], ["O", 0.9689, 0.7822, 0.5471], ["O", 0.868, 0.733, 0.6762], ["O", 0.0125, 0.077, 0.5825], ["Hf", 0.8131, 0.9078, 0.6674], ["Hf", 0.3105, 0.8986, 0.7115], ["Hf", 0.0058, 0.48, 0.6433], ["O", 0.4681, 0.7124, 0.9362], ["O", 0.3724, 0.3787, 0.4832], ["Hf", 0.5528, 0.7679, 0.6358], ["O", 0.0652, 0.6952, 0.8517], ["O", 0.4591, 0.6272, 0.6121], ["O", 0.1635, 0.6259, 0.7543], ["Hf", 0.168, 0.1368, 0.9092], ["O", 0.6693, 0.617, 0.8592], ["O", 0.2327, 0.7053, 0.5821], ["Hf", 0.8722, 0.1236, 0.7259], ["Hf", 0.3896, 0.1479, 0.7386], ["O", 0.2077, 0.7431, 0.5025], ["O", 0.4932, 0.1162, 0.5996], ["O", 0.3754, 0.7854, 0.6685], ["Hf", 0.9136, 0.0887, 0.8383], ["O", 0.8617, 0.8843, 0.4806], ["O", 0.4807, 0.615, 0.8075], ["O", 0.6673, 0.7817, 0.784], ["O", 0.0404, 0.3145, 0.6322], ["O", 0.0317, 0.258, 0.9392], ["Hf", 0.6423, 0.1468, 0.8181], ["O", 0.3547, 0.8744, 0.9791], ["O", 0.1882, 0.8943, 0.8097], ["O", 0.2742, 0.2713, 0.7117], ["Hf", 0.0855, 0.6591, 0.5435], ["O", 0.3933, 0.3736, 0.9782], ["O", 0.227, 0.7624, 0.9016], ["O", 0.5628, 0.9928, 0.8237], ["O", 0.2192, 0.0552, 0.7419]]}, "structure_after_r2scan": {"lattice_angstrom": [[11.361, 0.0, 0.0], [0.0, 11.361, 0.0], [0.0, 0.0, 31.147]], "sites_fractional": [["Ge", 0.9699, 0.9786, 0.4497], ["Ge", 0.2398, 0.3063, 0.4645], ["Ge", 0.974, 0.4809, 0.4533], ["Ge", 0.2631, 0.7722, 0.4475], ["Ge", 0.481, 0.9782, 0.4562], ["Ge", 0.7545, 0.2849, 0.4583], ["Ge", 0.4825, 0.4898, 0.4692], ["Ge", 0.7644, 0.7598, 0.4588], ["Ge", 0.1181, 0.3836, 0.4078], ["Ge", 0.3778, 0.1128, 0.4093], ["Ge", 0.1169, 0.8757, 0.4061], ["Ge", 0.3811, 0.6174, 0.4136], ["Ge", 0.6112, 0.3886, 0.4133], ["Ge", 0.8611, 0.1329, 0.413], ["Ge", 0.6238, 0.8674, 0.4135], ["Ge", 0.8703, 0.6263, 0.4108], ["Ge", 0.9977, 0.2459, 0.3656], ["Ge", 0.2474, 0.9994, 0.3628], ["Ge", 0.9962, 0.7444, 0.3634], ["Ge", 0.2511, 0.5053, 0.3647], ["Ge", 0.5011, 0.2519, 0.3664], ["Ge", 0.7454, 0.9991, 0.3664], ["Ge", 0.4982, 0.7461, 0.3657], ["Ge", 0.7448, 0.4993, 0.3654], ["Ge", 0.125, 0.125, 0.3192], ["Ge", 0.375, 0.375, 0.3192], ["Ge", 0.125, 0.625, 0.3192], ["Ge", 0.375, 0.875, 0.3192], ["Ge", 0.625, 0.125, 0.3192], ["Ge", 0.875, 0.375, 0.3192], ["Ge", 0.625, 0.625, 0.3192], ["Ge", 0.875, 0.875, 0.3192], ["Ge", 0.0, 0.0, 0.2736], ["Ge", 0.25, 0.25, 0.2736], ["Ge", 0.0, 0.5, 0.2736], ["Ge", 0.25, 0.75, 0.2736], ["Ge", 0.5, 0.0, 0.2736], ["Ge", 0.75, 0.25, 0.2736], ["Ge", 0.5, 0.5, 0.2736], ["Ge", 0.75, 0.75, 0.2736], ["Ge", 0.125, 0.375, 0.228], ["Ge", 0.375, 0.125, 0.228], ["Ge", 0.125, 0.875, 0.228], ["Ge", 0.375, 0.625, 0.228], ["Ge", 0.625, 0.375, 0.228], ["Ge", 0.875, 0.125, 0.228], ["Ge", 0.625, 0.875, 0.228], ["Ge", 0.875, 0.625, 0.228], ["Ge", 0.0, 0.25, 0.1824], ["Ge", 0.25, 0.0, 0.1824], ["Ge", 0.0, 0.75, 0.1824], ["Ge", 0.25, 0.5, 0.1824], ["Ge", 0.5, 0.25, 0.1824], ["Ge", 0.75, 0.0, 0.1824], ["Ge", 0.5, 0.75, 0.1824], ["Ge", 0.75, 0.5, 0.1824], ["Ge", 0.125, 0.125, 0.1368], ["Ge", 0.375, 0.375, 0.1368], ["Ge", 0.125, 0.625, 0.1368], ["Ge", 0.375, 0.875, 0.1368], ["Ge", 0.625, 0.125, 0.1368], ["Ge", 0.875, 0.375, 0.1368], ["Ge", 0.625, 0.625, 0.1368], ["Ge", 0.875, 0.875, 0.1368], ["Ge", 0.0042, 0.0018, 0.0918], ["Ge", 0.25, 0.2474, 0.0906], ["Ge", 0.0102, 0.4954, 0.0909], ["Ge", 0.2508, 0.7464, 0.0901], ["Ge", 0.5064, 0.9944, 0.0904], ["Ge", 0.7534, 0.2472, 0.0908], ["Ge", 0.5, 0.5032, 0.0908], ["Ge", 0.7466, 0.7493, 0.0904], ["Ge", 0.1297, 0.3678, 0.041], ["Ge", 0.3809, 0.1224, 0.0474], ["Ge", 0.1246, 0.8736, 0.0466], ["Ge", 0.3732, 0.621, 0.0417], ["Ge", 0.6306, 0.3802, 0.0477], ["Ge", 0.8878, 0.1294, 0.0447], ["Ge", 0.6208, 0.8674, 0.0396], ["Ge", 0.887, 0.6291, 0.0502], ["Ge", 0.983, 0.2741, 0.9919], ["Ge", 0.2607, 0.9912, 0.0048], ["Ge", 0.9804, 0.7713, 0.0016], ["Ge", 0.2737, 0.4743, 0.9958], ["Ge", 0.4894, 0.2694, 0.0056], ["Ge", 0.7794, 0.9808, 0.0063], ["Ge", 0.4665, 0.761, 0.9905], ["Ge", 0.7782, 0.4917, 0.0084], ["Hf", 0.7616, 0.58, 0.6888], ["Hf", 0.0725, 0.142, 0.6394], ["O", 0.5348, 0.2001, 0.7694], ["Hf", 0.1065, 0.6196, 0.9096], ["Hf", 0.907, 0.9525, 0.5485], ["O", 0.732, 0.5772, 0.965], ["O", 0.6389, 0.9269, 0.641], ["O", 0.7622, 0.0899, 0.8683], ["O", 0.1226, 0.473, 0.8641], ["Mg", 0.3956, 0.383, 0.6909], ["O", 0.2151, 0.5262, 0.948], ["O", 0.4216, 0.8776, 0.5937], ["O", 0.742, 0.0632, 0.9615], ["O", 0.9576, 0.9114, 0.8167], ["O", 0.3875, 0.4584, 0.8698], ["Hf", 0.335, 0.8144, 0.542], ["Hf", 0.8592, 0.3884, 0.7806], ["O", 0.7193, 0.0658, 0.6956], ["Hf", 0.0805, 0.5666, 0.8025], ["Mg", 0.6536, 0.6096, 0.7946], ["Mg", 0.8575, 0.7088, 0.5988], ["O", 0.8158, 0.4987, 0.63], ["O", 0.6345, 0.4358, 0.6756], ["O", 0.2209, 0.1714, 0.5952], ["O", 0.9437, 0.6974, 0.7674], ["O", 0.258, 0.9907, 0.8864], ["O", 0.5744, 0.479, 0.911], ["O", 0.0348, 0.0289, 0.8812], ["O", 0.9208, 0.0557, 0.6606], ["O", 0.0281, 0.0239, 0.5004], ["Hf", 0.5913, 0.6213, 0.5459], ["O", 0.2785, 0.1589, 0.4507], ["O", 0.913, 0.5018, 0.8248], ["O", 0.6865, 0.2437, 0.5072], ["O", 0.3447, 0.5439, 0.6895], ["O", 0.0486, 0.386, 0.7703], ["O", 0.1449, 0.8391, 0.7159], ["Hf", 0.47, 0.3366, 0.9086], ["Hf", 0.6144, 0.3485, 0.7383], ["O", 0.8688, 0.8831, 0.6054], ["Hf", 0.6204, 0.1262, 0.547], ["O", 0.1961, 0.008, 0.6515], ["O", 0.0352, 0.1966, 0.7017], ["O", 0.4649, 0.7166, 0.5227], ["Hf", 0.1206, 0.8728, 0.8615], ["O", 0.257, 0.492, 0.8009], ["O", 0.9026, 0.9266, 0.7297], ["O", 0.4488, 0.7926, 0.8546], ["Hf", 0.583, 0.1014, 0.6548], ["O", 0.1064, 0.2489, 0.8586], ["O", 0.8716, 0.3786, 0.4757], ["Hf", 0.6864, 0.3864, 0.6178], ["O", 0.987, 0.5882, 0.5884], ["O", 0.7923, 0.0823, 0.7847], ["O", 0.284, 0.2381, 0.7923], ["O", 0.5129, 0.2412, 0.6915], ["Hf", 0.2532, 0.3537, 0.8423], ["O", 0.0179, 0.1152, 0.7764], ["O", 0.5189, 0.0406, 0.5057], ["Hf", 0.5036, 0.8507, 0.795], ["O", 0.8693, 0.3792, 0.9866], ["O", 0.8999, 0.2693, 0.8284], ["O", 0.0489, 0.5422, 0.4967], ["Hf", 0.1483, 0.1186, 0.5393], ["Hf", 0.7571, 0.5257, 0.9051], ["Hf", 0.3, 0.6437, 0.6386], ["O", 0.6768, 0.71, 0.5919], ["O", 0.4171, 0.0356, 0.6751], ["O", 0.1597, 0.2722, 0.5107], ["Hf", 0.634, 0.0979, 0.9155], ["O", 0.7146, 0.679, 0.5032], ["Hf", 0.3802, 0.8724, 0.9066], ["O", 0.5477, 0.2227, 0.9551], ["O", 0.4312, 0.9763, 0.7539], ["O", 0.5183, 0.9763, 0.9179], ["O", 0.4693, 0.4383, 0.7463], ["O", 0.936, 0.5278, 0.6997], ["O", 0.1908, 0.0823, 0.9674], ["O", 0.2593, 0.9831, 0.5492], ["Hf", 0.3497, 0.5847, 0.7558], ["O", 0.6824, 0.2116, 0.6119], ["O", 0.3106, 0.2516, 0.8958], ["O", 0.9434, 0.5358, 0.91], ["Hf", 0.9681, 0.3702, 0.8795], ["Hf", 0.4945, 0.6096, 0.8714], ["Hf", 0.0907, 0.9495, 0.7605], ["Hf", 0.1394, 0.2443, 0.7504], ["O", 0.1327, 0.5976, 0.6557], ["O", 0.8743, 0.8737, 0.9836], ["O", 0.7487, 0.0185, 0.5459], ["O", 0.6229, 0.6927, 0.6832], ["O", 0.3827, 0.7639, 0.7516], ["O", 0.8049, 0.287, 0.7263], ["Mg", 0.049, 0.6758, 0.7093], ["Hf", 0.8443, 0.8289, 0.7779], ["O", 0.7303, 0.5127, 0.7504], ["O", 0.7976, 0.3636, 0.8964], ["O", 0.3603, 0.8824, 0.4731], ["O", 0.5623, 0.2233, 0.8719], ["O", 0.6094, 0.4562, 0.57], ["O", 0.6924, 0.332, 0.7982], ["Hf", 0.3311, 0.0316, 0.6107], ["O", 0.0387, 0.7258, 0.9532], ["O", 0.9663, 0.7847, 0.5419], ["O", 0.8526, 0.7357, 0.6704], ["O", 0.0103, 0.0798, 0.5787], ["Hf", 0.8122, 0.9138, 0.6634], ["Hf", 0.3151, 0.8969, 0.7105], ["Hf", 0.0018, 0.4837, 0.641], ["O", 0.4689, 0.7176, 0.9348], ["O", 0.3708, 0.378, 0.4786], ["Hf", 0.5487, 0.7684, 0.6334], ["O", 0.0692, 0.698, 0.8491], ["O", 0.4558, 0.6292, 0.6062], ["O", 0.1691, 0.6259, 0.7514], ["Hf", 0.1675, 0.1385, 0.9067], ["O", 0.6703, 0.6203, 0.8583], ["O", 0.2287, 0.7034, 0.5789], ["Hf", 0.8728, 0.1257, 0.7226], ["Hf", 0.3902, 0.1489, 0.7384], ["O", 0.2033, 0.7425, 0.4991], ["O", 0.4898, 0.1135, 0.5966], ["O", 0.3695, 0.7842, 0.6649], ["Hf", 0.9172, 0.0946, 0.8352], ["O", 0.8581, 0.8853, 0.4761], ["O", 0.4837, 0.6142, 0.8059], ["O", 0.6707, 0.7838, 0.782], ["O", 0.0404, 0.3197, 0.6291], ["O", 0.0288, 0.2605, 0.9365], ["Hf", 0.646, 0.1517, 0.8167], ["O", 0.3544, 0.8792, 0.9768], ["O", 0.1928, 0.894, 0.8067], ["O", 0.2757, 0.2693, 0.7084], ["Hf", 0.0808, 0.6605, 0.5412], ["O", 0.3916, 0.3732, 0.9762], ["O", 0.2264, 0.7663, 0.8998], ["O", 0.5676, 0.9958, 0.821], ["O", 0.2229, 0.0536, 0.7395]]}, "definitions": "The barrier for holes is the channel's valence edge less the insulator's, and that for electrons is the insulator's conduction edge less the channel's. By our own rule, the glass's valence edge passes over one filled level for every 20 anions, which in oxides usually puts it 0.2 to 0.7 eV under the highest, and with nitrogen can put it further. Its conduction edge passes over up to as many empty levels that are spread over fewer than ten atoms.", "run_times": ["r²SCAN and HSE06 on the channel's crystal in our DFT code (8 atoms): 44 s on 16 vCPUs (Intel Xeon).", "melt, quench and vibrations of the glass with PET-MAD, 6 runs (104 atoms): 1,799 to 2,653 s each on 4 vCPUs (AMD EPYC).", "r²SCAN relaxation of the glass in our DFT code, 6 runs (104 atoms): 200 to 712 s each on 16 vCPUs (AMD EPYC).", "levels of the glass in our DFT code, once with HSE06 and twice with dielectric-dependent PBE0, 6 runs (104 atoms): 451 to 629 s each on 16 vCPUs (AMD EPYC).", "melt and quench of the insulator on the channel with PET-MAD, 10 runs (226 atoms): 525 to 1,452 s each on 16 vCPUs (AMD EPYC, Intel Xeon).", "r²SCAN relaxation of the stack in our DFT code, 10 runs (226 atoms): 323 to 952 s each on 16 vCPUs (Intel Xeon)."]}